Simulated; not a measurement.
{"material": "amorphous SiO₂/largely crystalline HfO₂ with an oxide layer of 50% Al and 50% La", "family": "dipole layers between amorphous silica and largely crystalline hafnia", "design": {"dopant": "Al", "codopant": "La", "share": 50}, "added_cations_1e14_per_cm2": {"Al": 3.63, "La": 3.63}, "method": "Learned potentials made this structure. NEP89 quenched the two films, and PET-MAD relaxed them, and then, with every mass set to 25 u, melted the middle of the stack at 5000 K, held it at 3200 K for 4.5 ps, cooled it to 1400 K in 9 ps and then to 100 K, and relaxed it. r²SCAN at 500 eV (PAW, Γ point, dipole correction) then relaxed it for up to 12 steps, towards 0.12 eV/Å. Atoms tagged 0 stayed where the potentials put them, and those tagged 2 moved as one body. The undoped stacks' and crystalline oxides' values were calculated beforehand in the DFT code, with the same PAW files. A threshold shift is the vacuum step of a blank, which is the same stack with a layer of HfO₂, less this stack's.", "check_against_measurements": "This method missed its check: for six elements, differences between mean shifts were 0.32 V off, where 0.25 was allowed and predicting no change gives 0.44. That supports a large change's direction, and not its size. The other quantities are unchecked. Measured with Al alone, in other stacks: +40 mV for each 10¹⁴/cm² (Suarez-Segovia et al., IEEE Electron Device Letters), and +0.12 V for 0.56 nm of its oxide (Zheng et al., IEEE Transactions on Electron Devices, 2022).", "limits": "There is no silicon channel, gate metal or fixed charge, and the layer was put at the interface by hand. The potentials have no explicit long-range electrostatics. PET-MAD's energies favour large dipoles more than r²SCAN's do, so it probably exaggerates differences between layers. The slab's free faces can set its gap. The melt's height is fixed by an assumed volume for each oxide, which the added thickness mostly repeats.", "note": "This is one small glass. Its step scatters from glass to glass by 0.6 to 1.2 V, depending on the layer, so only the mean of many is a prediction. A state's shares are as the DFT code divides it among the atoms, and another division would give other shares.", "zero_of_the_shifts": "The blank only adds HfO₂ to HfO₂, which should shift nothing, yet its vacuum step lies 0.26 ± 0.05 V from that of the stack with no layer, for an unknown cause. So the zero of these shifts is unsure by about that much, and those from the blank were mostly more negative than the measured ones.", "threshold_shift_of_all_cells_V": {"mean": -0.405, "standard_error": 0.08, "cells": 128, "mean_from_the_stack_with_no_layer": -0.14}, "r2SCAN": {"vacuum_step_hafnia_less_silica_eV": -1.156, "slab_gap_eV": 4.278, "highest_filled_state_shares": {"O": 0.93, "Si": 0.0, "Hf": 0.02, "Al": 0.01, "La": 0.04}, "lowest_empty_state_shares": {"O": 0.29, "Si": 0.01, "Hf": 0.08, "Al": 0.02, "La": 0.59}, "threshold_shift_V": -0.415, "largest_force_left_eV_per_angstrom": 0.103, "dopants": {"Al": {"effective_coordination_number": 3.88, "oxygen_bond_angstrom": 1.758, "share_of_its_oxygens_on_Si": 0.38, "share_of_its_oxygens_on_Hf": 0.23}, "La": {"effective_coordination_number": 5.43, "oxygen_bond_angstrom": 2.447, "share_of_its_oxygens_on_Si": 0.25, "share_of_its_oxygens_on_Hf": 0.55}}, "Si_O_Si_bridges": 44, "oxygens_on_one_Si": 8, "O_O_bonds": 0}, "structure_from_the_learned_potentials": {"cell_angstrom": [10.5, 10.5, 29.0], "elements": "O Si Si O O Si Si O O Si O O O O O O Si Si O O O O O Si O O O O O Si O O Si Si Si O O O O O Si O Si O O Si O Si O O O O O O Si Si Si O Si O Si O O O O O Si Si Si O O O O O O O Hf O O Hf Hf O Hf O Hf O O Hf O O O Hf O O Hf O Hf O O Hf O O O O Hf O O O Hf Hf O O O Hf O Hf O Hf O O O Hf O Hf O Hf O O O Hf O O Hf O O Hf O Hf O O O Hf O O O Al O O La O O La Al Al O O Al La O O La O O O", "tags": "01110110100100100000110011110000010110001101001101000110001101001101100012212112121121211212222111121122221221122221211121122112121112212211212211111111111111111111", "positions_angstrom": [[3.617, 1.126, 7.372], [9.845, 0.923, 11.318], [8.012, 0.888, 13.234], [8.416, 0.842, 10.433], [2.63, 7.328, 5.545], [6.935, 5.667, 11.759], [2.972, 1.427, 11.478], [6.095, 4.151, 5.782], [7.123, 6.523, 13.088], [1.507, 3.139, 6.168], [9.418, 0.23, 5.999], [2.077, 8.411, 9.982], [2.141, 4.634, 5.929], [0.182, 6.115, 5.991], [6.138, 2.732, 10.106], [10.441, 2.784, 5.836], [6.279, 2.517, 5.972], [1.749, 6.162, 6.321], [7.219, 9.412, 6.851], [8.988, 1.961, 7.922], [2.946, 10.343, 11.712], [9.383, 1.619, 12.702], [2.459, 2.173, 5.271], [8.832, 9.543, 6.952], [6.346, 4.18, 12.266], [4.441, 8.39, 11.074], [8.728, 8.007, 10.701], [2.173, 7.864, 12.526], [9.32, 8.074, 6.555], [2.61, 7.685, 8.641], [4.846, 8.746, 6.312], [6.202, 2.205, 7.571], [6.778, 5.261, 6.773], [9.141, 0.92, 16.054], [9.443, 6.507, 6.927], [10.348, 9.924, 11.646], [6.717, 1.584, 12.574], [1.699, 2.822, 7.763], [9.465, 6.393, 8.558], [7.808, 2.2, 5.521], [9.184, 8.841, 12.017], [5.863, 6.272, 10.692], [3.26, 8.761, 6.088], [0.225, 6.328, 11.01], [5.09, 1.649, 5.256], [9.194, 1.832, 6.297], [2.895, 1.706, 9.902], [2.87, 8.736, 11.379], [9.324, 9.931, 8.45], [8.265, 5.435, 10.826], [3.969, 6.852, 8.954], [2.619, 8.9, 7.566], [6.53, 4.688, 8.272], [2.085, 2.161, 12.608], [5.967, 2.721, 11.701], [3.077, 2.262, 8.399], [6.088, 8.315, 7.218], [6.265, 6.781, 6.728], [9.344, 6.515, 10.216], [1.381, 0.956, 18.126], [3.602, 1.123, 5.741], [0.154, 1.413, 9.984], [8.343, 5.433, 6.428], [1.749, 6.509, 7.929], [8.043, 9.771, 12.834], [9.779, 7.864, 13.152], [5.746, 3.326, 8.649], [9.323, 0.918, 9.076], [5.125, 7.466, 9.931], [5.972, 8.356, 8.851], [3.092, 10.142, 5.238], [4.138, 3.494, 8.499], [6.605, 9.622, 20.105], [0.232, 7.904, 21.738], [0.281, 9.655, 23.693], [9.346, 6.093, 19.805], [1.647, 9.653, 22.218], [6.458, 4.592, 18.18], [9.355, 9.747, 19.662], [6.896, 2.646, 22.237], [0.063, 7.88, 19.575], [5.484, 0.901, 21.748], [7.656, 2.771, 18.25], [4.054, 2.68, 19.992], [9.487, 4.397, 23.329], [6.716, 7.948, 18.132], [8.339, 9.651, 23.758], [10.38, 4.346, 19.642], [3.417, 4.565, 14.022], [8.007, 4.396, 21.95], [9.055, 4.342, 17.915], [6.895, 6.147, 22.236], [3.082, 9.651, 23.753], [8.341, 6.15, 23.758], [1.646, 2.652, 22.216], [1.545, 7.973, 18.167], [5.29, 7.838, 19.592], [4.092, 9.578, 19.56], [6.579, 0.665, 18.109], [6.899, 9.648, 22.232], [1.336, 9.694, 20.074], [4.152, 7.466, 17.77], [5.525, 2.646, 23.709], [5.48, 4.396, 21.75], [1.645, 6.153, 22.218], [2.762, 7.903, 21.934], [1.354, 6.094, 19.952], [8.01, 7.898, 21.945], [9.486, 7.899, 23.328], [5.138, 4.458, 19.688], [1.189, 4.123, 18.08], [5.481, 7.892, 21.75], [8.34, 2.646, 23.762], [9.488, 0.9, 23.327], [5.526, 6.145, 23.709], [2.601, 9.772, 18.2], [0.23, 4.402, 21.737], [5.263, 0.837, 19.65], [9.211, 7.807, 18.019], [7.709, 5.976, 16.21], [0.283, 2.652, 23.694], [2.664, 2.651, 18.552], [6.566, 2.619, 19.982], [4.229, 4.4, 23.33], [5.525, 9.649, 23.699], [2.597, 6.119, 18.234], [3.82, 4.307, 17.942], [2.764, 0.901, 21.932], [9.294, 2.611, 19.806], [4.229, 7.899, 23.33], [4.038, 6.14, 19.847], [6.617, 6.196, 20.086], [10.488, 0.952, 19.632], [2.76, 4.405, 21.934], [0.282, 6.15, 23.695], [7.991, 9.557, 18.237], [0.235, 0.906, 21.736], [4.23, 0.899, 23.329], [10.196, 2.058, 15.628], [1.359, 2.626, 20.131], [8.012, 0.899, 21.942], [7.9, 6.182, 18.285], [3.083, 2.652, 23.745], [3.083, 6.154, 23.75], [4.336, 2.36, 14.885], [4.404, 8.162, 16.109], [6.722, 2.748, 16.466], [8.99, 1.215, 17.713], [5.447, 4.532, 15.798], [5.915, 8.934, 15.601], [3.37, 9.581, 16.36], [0.027, 4.376, 15.952], [0.698, 6.879, 12.61], [3.386, 2.934, 13.554], [1.951, 5.738, 16.338], [7.925, 1.025, 14.842], [2.611, 5.956, 14.685], [5.368, 0.727, 15.975], [8.93, 9.795, 16.277], [3.938, 1.126, 18.004], [7.817, 7.813, 14.861], [4.103, 6.798, 15.1], [0.971, 5.836, 13.98], [4.376, 2.328, 12.015]]}, "structure_after_r2SCAN": {"cell_angstrom": [10.5, 10.5, 29.0], "elements": "O Si Si O O Si Si O O Si O O O O O O Si Si O O O O O Si O O O O O Si O O Si Si Si O O O O O Si O Si O O Si O Si O O O O O O Si Si Si O Si O Si O O O O O Si Si Si O O O O O O O Hf O O Hf Hf O Hf O Hf O O Hf O O O Hf O O Hf O Hf O O Hf O O O O Hf O O O Hf Hf O O O Hf O Hf O Hf O O O Hf O Hf O Hf O O O Hf O O Hf O O Hf O Hf O O O Hf O O O Al O O La O O La Al Al O O Al La O O La O O O", "tags": "01110110100100100000110011110000010110001101001101000110001101001101100012212112121121211212222111121122221221122221211121122112121112212211212211111111111111111111", "positions_angstrom": [[3.617, 1.126, 7.372], [9.896, 0.914, 11.283], [8.041, 0.84, 13.156], [8.448, 0.847, 10.422], [2.63, 7.328, 5.545], [6.951, 5.611, 11.702], [2.994, 1.354, 11.428], [6.095, 4.151, 5.782], [7.143, 6.483, 13.006], [1.507, 3.139, 6.168], [9.418, 0.23, 5.999], [2.115, 8.412, 9.994], [2.141, 4.634, 5.929], [0.182, 6.115, 5.991], [6.147, 2.703, 10.085], [10.441, 2.784, 5.836], [6.279, 2.517, 5.972], [1.749, 6.162, 6.321], [7.219, 9.412, 6.851], [8.988, 1.961, 7.922], [3.016, 10.284, 11.745], [9.409, 1.601, 12.658], [2.459, 2.173, 5.271], [8.832, 9.543, 6.952], [6.355, 4.134, 12.233], [4.482, 8.318, 11.101], [8.739, 7.976, 10.654], [2.207, 7.792, 12.52], [9.32, 8.074, 6.555], [2.61, 7.685, 8.641], [4.846, 8.746, 6.312], [6.202, 2.205, 7.571], [6.778, 5.261, 6.773], [9.234, 0.771, 15.882], [9.443, 6.507, 6.927], [10.39, 9.904, 11.592], [6.724, 1.546, 12.552], [1.699, 2.822, 7.763], [9.465, 6.393, 8.558], [7.808, 2.2, 5.521], [9.223, 8.821, 11.947], [5.898, 6.212, 10.616], [3.26, 8.761, 6.088], [0.261, 6.308, 10.93], [5.09, 1.649, 5.256], [9.194, 1.832, 6.297], [2.924, 1.612, 9.858], [2.919, 8.687, 11.393], [9.324, 9.931, 8.45], [8.303, 5.379, 10.807], [3.969, 6.852, 8.954], [2.619, 8.9, 7.566], [6.53, 4.688, 8.272], [2.045, 2.12, 12.476], [5.967, 2.675, 11.673], [3.077, 2.262, 8.399], [6.088, 8.315, 7.218], [6.265, 6.781, 6.728], [9.353, 6.484, 10.194], [1.322, 0.806, 17.877], [3.602, 1.123, 5.741], [0.19, 1.402, 9.945], [8.343, 5.433, 6.428], [1.749, 6.509, 7.929], [8.066, 9.742, 12.72], [9.817, 7.834, 13.072], [5.746, 3.326, 8.649], [9.341, 0.92, 9.064], [5.145, 7.432, 9.918], [5.972, 8.356, 8.851], [3.092, 10.142, 5.238], [4.138, 3.494, 8.499], [6.544, 9.484, 19.845], [0.144, 7.744, 21.477], [0.192, 9.495, 23.432], [9.284, 5.942, 19.56], [1.558, 9.494, 21.957], [6.417, 4.44, 17.965], [9.293, 9.595, 19.408], [6.807, 2.487, 21.976], [0.01, 7.731, 19.305], [5.396, 0.742, 21.487], [7.594, 2.642, 17.99], [3.974, 2.512, 19.762], [9.399, 4.238, 23.068], [6.676, 7.802, 17.915], [8.251, 9.491, 23.498], [10.321, 4.197, 19.379], [3.464, 4.574, 13.668], [7.918, 4.237, 21.689], [9.013, 4.206, 17.64], [6.807, 5.988, 21.975], [2.994, 9.492, 23.492], [8.253, 5.991, 23.497], [1.558, 2.493, 21.955], [1.507, 7.814, 17.908], [5.224, 7.685, 19.345], [4.033, 9.417, 19.294], [6.544, 0.539, 17.845], [6.81, 9.489, 21.971], [1.268, 9.537, 19.807], [4.15, 7.28, 17.518], [5.437, 2.487, 23.448], [5.391, 4.236, 21.489], [1.557, 5.994, 21.957], [2.673, 7.744, 21.673], [1.286, 5.946, 19.699], [7.921, 7.739, 21.684], [9.397, 7.74, 23.067], [5.067, 4.295, 19.446], [1.157, 3.994, 17.833], [5.393, 7.732, 21.489], [8.252, 2.487, 23.501], [9.399, 0.74, 23.066], [5.438, 5.985, 23.448], [2.537, 9.635, 17.946], [0.141, 4.242, 21.476], [5.209, 0.684, 19.388], [9.155, 7.648, 17.752], [7.555, 5.854, 15.999], [0.194, 2.493, 23.433], [2.616, 2.5, 18.303], [6.492, 2.467, 19.721], [4.14, 4.241, 23.07], [5.436, 9.489, 23.438], [2.571, 5.976, 18.008], [3.78, 4.156, 17.743], [2.675, 0.741, 21.671], [9.219, 2.484, 19.566], [4.14, 7.74, 23.07], [3.97, 5.993, 19.625], [6.547, 6.042, 19.84], [10.416, 0.818, 19.373], [2.671, 4.246, 21.674], [0.193, 5.991, 23.434], [7.928, 9.412, 18.005], [0.146, 0.747, 21.476], [4.141, 0.74, 23.068], [10.304, 1.88, 15.439], [1.284, 2.477, 19.864], [7.924, 0.739, 21.681], [7.834, 6.03, 18.072], [2.994, 2.492, 23.484], [2.994, 5.994, 23.489], [4.086, 2.353, 14.86], [4.426, 8.061, 15.901], [6.66, 2.651, 16.205], [8.973, 1.106, 17.496], [5.426, 4.503, 15.602], [5.932, 8.881, 15.447], [3.353, 9.437, 16.135], [0.075, 4.212, 15.69], [0.709, 6.836, 12.528], [3.315, 2.918, 13.43], [2.038, 5.56, 16.087], [7.963, 0.918, 14.757], [2.65, 5.892, 14.443], [5.287, 0.664, 15.736], [9.06, 9.653, 16.092], [3.889, 0.974, 17.766], [7.847, 7.747, 14.777], [4.13, 6.74, 14.851], [0.962, 5.713, 13.822], [4.386, 2.242, 11.976]]}, "run_times": ["melt and quench of 2 cells with the learned potential PET-MAD, 64 runs (164 atoms): 2,289 to 4,539 s each on 4 vCPUs (AMD EPYC, Intel Xeon).", "r²SCAN relaxation, 128 runs (164 atoms): 127 to 995 s each on 16 vCPUs (AMD EPYC, Intel Xeon).", "HSE06 single point, 4 runs (164 atoms): 463 to 758 s each on 16 vCPUs (AMD EPYC)."]}